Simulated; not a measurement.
{"property": "adsorption energy", "adsorbate": "tBu-dad", "adsorbate_name": "1,4-di-tert-butyl-1,4-diazabutadiene", "adsorbate_formula": "C10H20N2", "surface": "bare Cu(111)", "series": ["Adsorption of tBu-dad on the metals, nitrides and oxides that meet in selective deposition, changing the surface"], "definition": "The energy of the slab with one adsorbate, less those of the relaxed clean slab and the free adsorbate, so that a negative one means binding. It has no zero-point, thermal or spin–orbit term.", "method": "Plane-wave PAW DFT, with a dipole correction and Gaussian smearing of 0.2 eV, extrapolated to none. r²SCAN+rVV10 relaxed the slabs at a cutoff of 570 eV with a shifted 2×2 mesh, and their energies are single points with a shifted 3×3 mesh. rev-vdW-DF2 and vdW-DF2 each relaxed the lowest structure and its references again, with no search of its own (so a looser form may be lower in it) and with the slab scaled to its own lattice, at 510 eV (570 for vdW-DF2). The free adsorbate is in a box, at Γ with 0.01 eV of smearing, relaxed from a conformer that the learned potential OrbMol chose. The DFT code's cutoffs are the middle of a smooth edge, and its single points have its search for lower electronic states. The slab's runs have no spin.", "slab": "The slab was cut from the bulk crystal, with 4 atomic layers. The lowest 2 are held at the bulk's places. Its pattern was then repeated in a wider cell. Its cell has 108 Cu, and one adsorbate on one side, which is 0.67 per nm².", "search": "The learned potential PET-MAD with D3 and another learned potential proposed poses from 240 starts and 48 further moves. DFT took a few steps in 10 trials, and went on to relax 4. The search was for the whole molecule, and didn't look for its reactions, whose products may lie much lower. Starts were put in contact, so a barrier may lie between the gas and a structure here.", "known_errors": "Against 16 measured energies of NH₃ and small organic molecules on Cu, Ag, Au and Pt, r²SCAN+rVV10 failed our check. It missed them by 0.22 eV on average (31% of their mean), always binding too strongly, and changes between like cases by 0.22 eV (42%). The other methods' errors in the energies were 11% in rev-vdW-DF2, 34% in vdW-DF2 and 55% in RPBE (4 cases). Against the RPA on its own structures, on Cu, Ru, Mo and TiN, r²SCAN+rVV10 bound molecules more strongly by 0.42 eV on average (44%, in 38 cases), and atoms and radicals by 0.45 eV (12%, in 17). rev-vdW-DF2 did so by 21% and 13%. In 70 random cases, two searches that were at least as thorough as this one differed by over 0.05 eV in five (by up to 1.2 eV, or about 50%), and in a sixth only one of them found a minimum with the molecule whole. So a lower structure is missed in a few per cent or more. In 25 cases, 1.3 to 2 times the area moved the energy by 0.02 eV on average (1%), and 0.19 at most. On ten metallic faces two more held layers moved CO's and O's energies by 0.06 eV on average (2%), and by 0.13 at most.", "adsorption_energy_eV": {"r²SCAN+rVV10": -1.69, "rev-vdW-DF2": -1.1, "vdW-DF2": 0.33}, "agreement": "The functionals disagree on the sign, which is negative only in r²SCAN+rVV10 and rev-vdW-DF2. They span 2.02 eV, or 120% of r²SCAN+rVV10's value.", "in_r²SCAN+rVV10": {"geometry": {"about": "A bond here is a distance within 0.4 Å of the sum of two covalent radii, or 0.3 Å with H.", "binding": "2 of its C are each bonded to 1 Cu of the surface; 2 of its N are each bonded to 2 Cu of the surface.", "bonds_to_the_surface": {"adsorbate C (which had bonds to 1 C, 1 H and 1 N) to surface Cu": {"ang": [2.1, 2.1], "bond_index_ICOBI": [0.18, 0.18]}, "adsorbate N (which had bonds to 2 C) to surface Cu": {"ang": [2.06, 2.06, 2.06, 2.06], "bond_index_ICOBI": [0.22, 0.24, 0.22, 0.24]}}, "height_of_its_lowest_N_over_the_outermost_Cu_ang": 1.72, "its_most_changed_bonds_free_and_adsorbed_ang": {"C–N": [[1.27, 1.41], [1.27, 1.41], [1.463, 1.501], [1.463, 1.5]], "C–C": [[1.462, 1.405], [1.532, 1.516], [1.532, 1.516], [1.527, 1.531]], "C–H": [[1.091, 1.103], [1.091, 1.102], [1.09, 1.095], [1.095, 1.099]]}, "largest_move_in_the_slab_but_for_H_ang": {"Cu": 0.23}, "shortest_distance_to_its_periodic_images_ang": 3.8}, "parts_of_the_energy_eV": {"straining_the_slab": 0.39, "straining_the_adsorbate": 3.59, "between_its_periodic_images_without_the_slab": 0.0, "joining_the_two_in_those_shapes": -5.67}, "rVV10's_term_within_the_whole_eV": -1.07, "bader_charges_e": {"net_on_the_adsorbate's_atoms": -0.91, "at_its_closest_bonds_before_and_after": {"adsorbate C (which had bonds to 1 C, 1 H and 1 N)": [0.75, 0.27], "adsorbate N (which had bonds to 2 C)": [-1.2, -1.11], "surface Cu": [-0.03, 0.12]}}, "dipole_of_the_free_adsorbate_debye": 0.0, "work_function_clean_and_covered_eV": [4.94, 3.93], "d_band_centre_of_the_clean_site_from_the_fermi_level_eV": {"Cu": -2.6}, "other_relaxed_structures": [{"binding": "1 of its N is bonded to 1 Cu of the surface; 1 of its N is bonded to 2 Cu of the surface; 1 of its C is bonded to 1 Cu of the surface.", "closest_bonds": ["adsorbate N (which had bonds to 2 C) to surface Cu, 2.00 Å", "adsorbate N (which had bonds to 2 C) to surface Cu, 2.00 Å"], "energy_from_the_same_zero_eV": -1.59}, {"binding": "Its H is near enough to the surface's Cu for a long or partial bond.", "closest_bonds": ["adsorbate H (which had bonds to 1 C) to surface Cu, 2.22 Å"], "energy_from_the_same_zero_eV": -0.91}], "structure": {"about": "In Å, from the slab's nearest atom, with z along the outward normal.", "cell_ang": [[13.081, 0.0, 0.0], [-6.541, 11.329, 0.0], [0.0, 0.0, 30.0]], "adsorbate": ["C 1.82 -1.41 2.71", "C 0.37 -1.05 2.93", "C 0.28 0.38 3.48", "C -0.23 -2.05 3.93", "N -0.38 -1.18 1.64", "C -1.74 -0.80 1.73", "C -2.80 -1.72 1.73", "N -4.15 -1.34 1.64", "C -4.91 -1.48 2.93", "C -4.86 -2.92 3.44", "C -4.28 -0.53 3.96", "C -6.35 -1.06 2.71", "H 2.38 -1.36 3.65", "H 2.30 -0.70 2.02", "H 1.92 -2.43 2.31", "H 0.87 0.47 4.39", "H -0.75 0.66 3.73", "H 0.66 1.09 2.75", "H -1.28 -1.82 4.14", "H -0.17 -3.06 3.53", "H 0.32 -2.01 4.88", "H -1.99 0.23 2.01", "H -2.55 -2.75 2.02", "H -5.28 -3.60 2.69", "H -3.85 -3.25 3.67", "H -5.46 -3.02 4.35", "H -4.30 0.50 3.58", "H -3.24 -0.80 4.16", "H -4.83 -0.58 4.90", "H -6.85 -1.74 2.00", "H -6.91 -1.13 3.65", "H -6.41 -0.04 2.34"], "nearest_atoms_of_the_slab": ["Cu 0.00 0.00 0.00", "Cu -4.50 0.01 0.13", "Cu -4.54 -2.54 0.01", "Cu -0.04 -2.54 0.13", "Cu -2.27 -1.27 -0.25", "Cu -6.70 -1.27 -0.13", "Cu 2.17 -1.26 -0.13", "Cu -2.28 1.28 -0.11", "Cu -2.27 -3.81 -0.11", "Cu -6.64 1.28 -0.10", "Cu 2.11 -3.82 -0.11", "Cu 2.12 1.29 -0.11", "Cu -6.65 -3.82 -0.11", "Cu 4.28 0.03 -0.13", "Cu -8.81 -2.55 -0.13", "Cu -4.45 -5.06 -0.10", "Cu -0.07 2.53 -0.09", "Cu -0.78 -1.26 -2.13", "Cu -5.14 -1.25 -2.09"]}}, "as_the_other_functionals_relaxed_it": {"rev-vdW-DF2": {"lattice_longer_by_percent": 1.3, "binding": "2 of its N are each bonded to 2 Cu of the surface; 2 of its C are each bonded to 1 Cu of the surface.", "bond_from_its_N_to_Cu_ang": 2.07}, "vdW-DF2": {"lattice_longer_by_percent": 5.4, "binding": "2 of its N are each bonded to 2 Cu of the surface; 2 of its C are each bonded to 1 Cu of the surface.", "bond_from_its_N_to_Cu_ang": 2.13}}, "orbital_levels_from_the_vacuum_eV": {"about": "An empty level within 1.2 eV of the vacuum is left out.", "r²SCAN+rVV10": {"free_adsorbate": {"highest_filled": -6.05, "lowest_empty": -2.15}}}, "runs_below": "They are those on the slab with its adsorbate, and any that ran out of memory. The references' had like inputs, and are left out with their warnings. The first steps were stopped after six on purpose, which the DFT code can call a failure.", "run_times": ["relaxations with a learned potential, and not DFT (140 atoms): 55 s on one shared H100.", "search for poses with the learned potential PET-MAD-S 1.6.0 and D3 (140 atoms): 1,836 s on 16 vCPUs (AMD EPYC).", "r²SCAN+rVV10 first steps from several poses in the DFT code, 3 runs (140 atoms): 1,416 to 3,098 s each on 8 vCPUs (AMD EPYC, Intel Xeon).", "r²SCAN+rVV10 relaxation, 4 runs (140 atoms): 281 to 1,831 s each on 8 vCPUs (AMD EPYC).", "r²SCAN+rVV10 single point, 3 runs (140 atoms): 490 to 1,034 s each on 16 vCPUs (AMD EPYC).", "rev-vdW-DF2 relaxation (140 atoms): 816 s on 8 vCPUs (AMD EPYC).", "rev-vdW-DF2 single point (140 atoms): 120 s on 16 vCPUs (AMD EPYC).", "run in the DFT code that needed more memory: 116 s on 8 vCPUs (AMD EPYC).", "vdW-DF2 relaxation (140 atoms): 564 s on 16 vCPUs (AMD EPYC).", "vdW-DF2 single point (140 atoms): 123 s on 32 vCPUs (Intel Xeon)."]}